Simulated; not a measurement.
{"formula": "Cu3AsO4", "space_group": "P-43m", "property": "pair of antisites", "of": {"defect": "As and Cu on each other's sites", "charge": 0}, "method": {"name": "r²SCAN supercell, relaxed in a fixed cell", "program": "dft", "known_error": "It wasn't checked against measurement; in our tests larger cells changed it by up to 0.52 eV, and may change it by more where the two atoms aren't neighbours or leave their sites."}, "notes": ["The remaining notes are on the crystal's structure and ground state.", "r²SCAN binds monovalent Cu in oxides too weakly against divalent Cu and the metal, by about 0.1 eV for each Cu atom in our test against measurement. So it makes Cu₂O unstable against CuO and Cu, though the real one is stable.", "r²SCAN puts Cu's and Ag's filled d levels too high, so such a compound's gap is typically 0.8 to 1.5 eV too narrow, and can close."], "values": {"energy_to_exchange_two_nearby_atoms_eV": null}, "structure": {"cell": {"a": 4.577}, "sites": [["Cu", "3c", 0, 0.5, 0.5], ["As", "1a", 0, 0, 0], ["O", "4e", 0.2167, 0.2167, 0.2167]], "relaxed_in": "r²SCAN", "starting_structure": "a calculated one from the Open Quantum Materials Database"}, "ground_state": {"method": "r²SCAN", "program": "dft", "energy_above_hull_meV_per_atom": 161, "magnetic_order": "none"}, "notes_on_the_results": {"notes": ["Its energy isn't settled. Of the 21 atoms over 5.0 Å away, it moves 4 by more than the 0.5 Å that is allowed. The largest such move is Cu's 0.93 Å, so the supercell may be too small for it, or the crystal unstable. The crystal itself has a lower form, into which the defect lets it relax. With both atoms back on their own sites, the supercell of 72 atoms relaxes to 42 meV per atom under the crystal, or 3.01 eV in all. There Cu has moved furthest, by 0.81 Å, and to within 0.1 Å the space group is P1. It seems to shift the Fermi level of so small a supercell, which can make its energy far too high. In a supercell of 72 atoms that repeats every 10.2 Å, the calculation gave 1.21 eV for the exchange of As–Cu (3.24 Å). The swap is set against the supercell relaxed without it, which lies 3.01 eV under the undistorted crystal. The cell's net moment changed by 3.18 μB. A lone swap's energy in this crystal may be very different, so nothing here counts as a value. A learned potential (PET-OMat) finds the crystal itself ready to distort, as DFT does, so DFT started from the undistorted crystal. Other minima weren't looked for, and one may be lower."]}, "run_times": {"this_property": ["The learned potential PET-OMat, relaxations of a supercell with an antisite pair (72 atoms, 1 defect position): 2.5 min on 16 vCPUs (AMD EPYC).", "r²SCAN relaxation in a fixed cell, 3 runs (72 atoms, 3×3×3 k-mesh): from 80 s (9 steps) to 8.2 min (17 steps) on 16 vCPUs, summing to 14 min.", "r²SCAN single point, 5 runs (72 atoms): from 2.0 min (3×3×3 k-mesh, spin-polarised) to 14 min (162 k-points, spin-polarised) on 16 vCPUs, summing to 43 min.", "r²SCAN single point, 2 runs (8 atoms): 13 s (1,458 k-points) and 20 s (243 k-points) on 4 vCPUs (Intel Xeon).", "Together these used 16 vCPU-hours.", "Its runs, timed or not, include those on the perfect crystal."]}}